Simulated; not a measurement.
{"formula": "Tl3SbS4", "space_group": "P-1", "property": "surface energy and band edges", "of": {"face": "(0 0 1)", "termination": "Tl, with S at 0.63 Å beneath it as cut"}, "method": {"name": "r²SCAN+rVV10 on a slab, with HSE06 for the band edges that are marked so", "program": "dft", "known_error": "In our tests on ten faces, ionisation energies were on average 0.4 eV off in HSE06 and 0.8 in r²SCAN, and up to 1.1 and 1.7 too low (MgO), and seven faces' affinities 0.3 and 0.4 eV off on average, and up to 0.9 and 1.2; the surface energy is untested."}, "notes": ["The slab is bare and stoichiometric. A learned potential (PET-OMat) chose its cut and starting positions, from which r²SCAN+rVV10 relaxed it, with its middle held. A reconstruction may have been missed.", "The remaining notes are on the crystal's structure and ground state.", "A measured crystal that otherwise matches it is reported with a distortion to a lower symmetry, which the calculated one lacks.", "The gap in r²SCAN+rVV10 is typically 20 to 30% too narrow, by our tests."], "caution": "Some of these results are doubtful; see the notes after them.", "structure": {"cell": {"a": 6.261, "b": 6.353, "c": 11.623, "alpha": 94.55, "beta": 98.6, "gamma": 103.88}, "sites": [["Tl", "2i", 0.0409, 0.0566, 0.2875], ["Tl", "2i", 0.2281, 0.7766, 0.006], ["Tl", "2i", 0.291, 0.7611, 0.4867], ["Sb", "2i", 0.442, 0.4784, 0.7567], ["S", "2i", 0.1866, 0.5456, 0.2289], ["S", "2i", 0.2444, 0.3135, 0.5683], ["S", "2i", 0.2816, 0.2978, 0.9037], ["S", "2i", 0.4433, 0.8485, 0.7732]], "relaxed_in": "r²SCAN+rVV10", "starting_structure": "a measured one from the Crystallography Open Database", "slab": {"atoms": 32, "thickness_A": 22.8, "surface_cell": {"a": 6.26, "b": 6.35, "gamma": 103.9}}}, "values": {"surface_energy_J_per_m2": 0.31, "ionisation_energy_eV": 5.12, "electron_affinity_eV": 3.57, "ionisation_energy_hse06_eV": 5.28, "electron_affinity_hse06_eV": 3.29, "gap_at_face_eV": 1.55, "tensile_surface_stress_averaged_over_directions_N_per_m": 0.0, "outer_atoms_move_out_from_slab_middle_A": {"Tl": -0.45}}, "ground_state": {"method": "r²SCAN+rVV10", "program": "dft", "energy_above_hull_meV_per_atom": 0, "magnetic_order": "none"}, "notes_on_the_results": {"notes": ["Relaxing moves Tl atoms by up to 1.3 Å, so the values are of a face that has rearranged, and may no longer end as it was cut.", "The cut breaks 15.5 Tl–S (3.03 to 3.44 Å) bonds per nm², besides 2.6 Tl–Tl (3.46 Å) contacts, for the two new faces together.", "The values leave out spin–orbit coupling, which takes the crystal's gap from 1.55 to 1.48 eV, and can move both band edges.", "Another cut of this face gives 0.29 J/m².", "The remaining notes are on the crystal's structure and ground state.", "The crystal's relaxation began in space group P1 with 16 atoms in the primitive cell, and ended within 0.03 Å of the higher symmetry of space group P-1."]}, "run_times": {"this_property": ["The learned potential PET-OMat, first guess at the structure, which DFT may not use (16 atoms): 9 s on 4 vCPUs (AMD EPYC).", "The learned potential PET-OMat, screening and relaxations of candidate slabs, 3 runs (at most 128 atoms): from 41 s (1 face) to 7.8 min (17 faces) on 16 vCPUs (AMD EPYC), summing to 9.9 min.", "r²SCAN+rVV10 relaxation in a fixed cell, 8 runs (cell with vacuum): from 20 s (16 atoms, 9 k-points, 6 steps) to 3.2 min (80 atoms, 6 k-points, 5 steps) on 16 vCPUs (Intel Xeon), summing to 8.9 min.", "r²SCAN+rVV10 single point, 13 runs: from 10 s (16 atoms, 30 k-points) to 85 s (80 atoms, 6 k-points, cell with vacuum) on 16 vCPUs (Intel Xeon), summing to 7.2 min.", "r²SCAN+rVV10 single point, 2 runs (16 atoms, 4 k-points, cell with vacuum): 15 s each on 4 vCPUs (Intel Xeon).", "r²SCAN+rVV10 single point with band energies, 4 runs (cell with vacuum): from 66 s (32 atoms, 16 k-points, bands at 20 k-points) to 4.7 min (80 atoms, 6 k-points, bands at 17 k-points) on 16 vCPUs (Intel Xeon), summing to 9.2 min.", "r²SCAN+rVV10 single point with band energies, 2 runs (16 atoms, bands at 1 k-point): 17 s (18 k-points) and 20 s (24 k-points) on 4 vCPUs (Intel Xeon).", "HSE06 single point with band energies (16 atoms, 24 k-points, bands at 4 k-points): 45 s on 32 vCPUs (Intel Xeon).", "HSE06 single point, 4 runs (4 k-points, cell with vacuum): from 17 s (16 atoms) to 2.9 min (48 atoms) on 16 vCPUs (Intel Xeon), summing to 5.0 min.", "Together these used 11 vCPU-hours.", "These runs were for 4 cuts of its faces together."]}}